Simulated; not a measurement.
{"formula": "Ta2MnFe5B2", "space_group": "P4/mbm", "property": "electric field gradients and quadrupole couplings", "method": {"name": "r²SCAN", "program": "dft", "known_error": "In our tests on 74 crystals, none a known magnet or with a U, 83 quadrupole couplings lay typically 10% from the measured ones, but small ones can be far off, and in four salts with nearly degenerate d orbitals Fe's Mössbauer splittings were mostly 1.6 to 3 times too large."}, "notes": ["The gradients are for atoms at rest. Vzz is the tensor's principal value of largest size. A coupling is the size of eQVzz/h, for the isotope's tabulated quadrupole moment Q (Stone, IAEA, INDC(NDS)-0833, 2021). A site's number counts its element's sites in the structure's order.", "Spin–orbit coupling is left out, which can move the gradients at and beside Ta. In our tests it moved some heavy elements' by next to nothing, and Bi's in Bi₂Se₃ by over half.", "The remaining notes are on the crystal's structure and ground state.", "r²SCAN puts the magnetic metals Cr, Fe and Co too low in energy beside many of their compounds, so one that has been made can seem unstable, most of all where that element is among its competing phases.", "r²SCAN can give a metal moments that are too large, or that the real one lacks, and can choose the wrong order."], "caution": "Some of these results are doubtful; see the notes after them.", "structure": {"cell": {"a": 8.501, "c": 3.023}, "sites": [["Ta", "4g", 0.1765, 0.6765, 0], ["Mn", "2a", 0, 0, 0], ["Fe", "2c", 0, 0.5, 0.5], ["Fe", "8j", 0.0669, 0.2179, 0.5], ["B", "4g", 0.3793, 0.8793, 0]], "relaxed_in": "r²SCAN", "starting_structure": "a calculated one from the Alexandria database"}, "values": {"sites": {"Ta": {"Vzz_1e21_V_per_m2": 11.5, "asymmetry": 0.13, "isotope": "181Ta", "quadrupole_coupling_size_MHz": 879, "highest_NQR_line_MHz": 188}, "Mn": {"Vzz_1e21_V_per_m2": null}, "Fe1": {"Vzz_1e21_V_per_m2": 2.88, "asymmetry": 0.5}, "Fe2": {"Vzz_1e21_V_per_m2": 1.68, "asymmetry": 0.62}, "B": {"Vzz_1e21_V_per_m2": -0.31, "asymmetry": 0.21, "Vzz_axis": "along c", "isotope": "11B", "quadrupole_coupling_size_MHz": 0.308, "highest_NQR_line_MHz": 0.155}}}, "ground_state": {"method": "r²SCAN", "program": "dft", "energy_above_hull_meV_per_atom": 149, "magnetic_order": "antiferromagnetic"}, "notes_on_the_results": {"notes": ["In 10²¹ V/m², Vzz comes out as +0.37 (asymmetry 0.48) at Mn. That isn't given as a value, since it changes much with the k-points.", "By Löwdin's projections, B's p orbital along the axis of Vzz holds 0.97 electrons, and the two across it 0.97 each on average. These counts move charge from anions to cations, so they compare only between sites with like neighbours, and to about 0.03 electron. In our tests an imbalance of under 0.2 electron followed the gradient poorly.", "At Ta, Fe1 and Fe2, a coarser mesh of k-points may change the gradient by up to a quarter, or by 0.04 × 10²¹ V/m² where it is small.", "The gradients are those of the magnetic state, whose order, uneven filling of the orbitals or slight distortion can give a site a gradient or an asymmetry that the structure's symmetry forbids. Where it makes a site's atoms differ, the largest is given. Vzz runs from −1.41 to +1.68 at Fe2. An NQR line leaves out the hyperfine field of that order, which would split it."]}, "run_times": {"this_property": ["r²SCAN single point with electric field gradients, 2 runs (20 atoms, spin-polarised): 1.8 min (400 k-points) and 4.0 min (864 k-points) on 16 vCPUs (AMD EPYC).", "r²SCAN single point (20 atoms, 400 k-points, spin-polarised): 1.9 min on 16 vCPUs (AMD EPYC).", "Together these used 2.0 vCPU-hours."]}}